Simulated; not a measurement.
{"material": "amorphous SiO₂/largely crystalline HfO₂ with an oxide layer of 50% Dy and 50% W", "family": "dipole layers between amorphous silica and largely crystalline hafnia", "design": {"dopant": "Dy", "codopant": "W", "share": 50}, "added_cations_1e14_per_cm2": {"Dy": 3.63, "W": 3.63}, "method": "Learned potentials made this structure. NEP89 quenched the two films, and PET-MAD relaxed them, and then, with every mass set to 25 u, melted the middle of the stack at 5000 K, held it at 3200 K for 4.5 ps, cooled it to 1400 K in 9 ps and then to 100 K, and relaxed it. r²SCAN in our DFT code at 500 eV (PAW, Γ point, dipole correction) then relaxed it for up to 12 steps, towards 0.12 eV/Å. Atoms tagged 0 stayed where the potentials put them, and those tagged 2 moved as one body. The undoped stacks' and crystalline oxides' values were calculated beforehand in our DFT code, with the same PAW files. A threshold shift is the vacuum step of a blank, which is the same stack with a layer of HfO₂, less this stack's. The learned potential is poor for open 4f shells, so it melted Y in place of Dy, and only the DFT relaxation tells the two apart. There Dy is trivalent, with its 4f electrons held in the core, so their levels are left out of the gap.", "check_against_measurements": "This method missed its check: for six elements, differences between mean shifts were 0.32 V off, where 0.25 was allowed and predicting no change gives 0.44. That supports a large change's direction, and not its size. The other quantities are unchecked. Measured with Dy alone, in other stacks: about −0.25 V from a 1 nm cap, of which an unknown share reached the interface (Van Elshocht et al., Journal of Vacuum Science and Technology B 27, 209, 2009). No measured shift was compared for W.", "limits": "There is no silicon channel, gate metal or fixed charge, and the layer was put at the interface by hand. The potentials have no explicit long-range electrostatics. PET-MAD's energies favour large dipoles more than r²SCAN's do, so it probably exaggerates differences between layers. The slab's free faces can set its gap. The melt's height is fixed by an assumed volume for each oxide, which the added thickness mostly repeats.", "note": "This is one small glass. Its step scatters from glass to glass by 0.6 to 1.2 V, depending on the layer, so only the mean of many is a prediction. A state's shares are as our DFT code divides it among the atoms, and another division would give other shares.", "caution": "Some of these results are doubtful; see the notes after them.", "zero_of_the_shifts": "The blank only adds HfO₂ to HfO₂, which should shift nothing, yet its vacuum step lies 0.26 ± 0.05 V from that of the stack with no layer, for an unknown cause. So the zero of these shifts is unsure by about that much, and those from the blank were mostly more negative than the measured ones.", "threshold_shift_of_all_cells_V": {"mean": -0.297, "standard_error": 0.073, "cells": 128, "mean_from_the_stack_with_no_layer": -0.032}, "r2SCAN": {"vacuum_step_hafnia_less_silica_eV": -0.002, "slab_gap_eV": 2.189, "highest_filled_state_shares": {"O": 0.93, "Si": 0.0, "Hf": 0.01, "Dy": 0.06, "W": 0.0}, "lowest_empty_state_shares": {"O": 0.42, "Si": 0.03, "Hf": 0.0, "Dy": 0.0, "W": 0.55}, "threshold_shift_V": -1.337, "largest_force_left_eV_per_angstrom": 0.472, "dopants": {"Dy": {"effective_coordination_number": 5.24, "oxygen_bond_angstrom": 2.245, "share_of_its_oxygens_on_Si": 0.25, "share_of_its_oxygens_on_Hf": 0.45}, "W": {"effective_coordination_number": 4.02, "oxygen_bond_angstrom": 1.806, "share_of_its_oxygens_on_Si": 0.29, "share_of_its_oxygens_on_Hf": 0.29}}, "Si_O_Si_bridges": 44, "oxygens_on_one_Si": 8, "O_O_bonds": 0}, "structure_from_the_learned_potentials": {"cell_angstrom": [10.5, 10.5, 30.0], "elements": "O Si O O O O Si O O O Si O O O Si O O Si O Si O Si O O O Si O Si Si O Si Si O O O O Si O O O O O Si O O O O O Si Si Si Si O O O O O O O O Si O O Si Si Si O O Si O Si O Hf O O O Hf Hf Hf O O O Hf Hf O O O Hf Hf O O Hf O O O O Hf O O Hf Hf Hf O O O O O O Hf O Hf O O O O O Hf O Hf Hf O Hf O Hf O O O O O O Hf O Hf O O O O O Hf Hf O O O O O O Dy O Dy O O Dy O O O O O O W O O O Dy W O W O O W O", "tags": "10101111011001011011101010001011110111000010000100101010010000010110110022222221112212211212111112211222112221112121212121212121221122121211121111111111111111111111111111", "positions_angstrom": [[7.638, 3.03, 13.284], [9.276, 6.598, 8.795], [0.939, 7.066, 11.624], [2.996, 5.014, 5.078], [8.723, 0.044, 10.562], [8.71, 8.35, 12.171], [0.923, 5.486, 12.282], [0.033, 10.318, 12.452], [1.563, 6.036, 6.809], [8.753, 6.377, 10.344], [0.967, 1.21, 12.655], [9.256, 2.443, 7.363], [2.486, 1.594, 8.803], [7.904, 0.333, 12.999], [8.118, 1.306, 7.252], [6.863, 1.837, 11.132], [4.978, 5.485, 12.534], [5.619, 5.34, 8.349], [4.158, 0.89, 10.833], [3.004, 0.418, 9.83], [6.535, 4.423, 15.118], [3.418, 9.474, 7.332], [3.837, 3.195, 11.928], [8.483, 7.932, 8.277], [5.365, 1.466, 13.2], [4.455, 5.193, 5.781], [5.246, 6.572, 5.419], [1.819, 4.564, 6.146], [6.98, 1.658, 12.738], [4.248, 5.209, 7.439], [3.976, 1.634, 12.262], [0.194, 3.167, 10.244], [3.788, 3.92, 14.451], [0.319, 4.536, 11.124], [0.328, 7.123, 8.742], [6.481, 7.276, 11.357], [8.971, 9.973, 12.082], [2.495, 5.303, 12.478], [0.644, 3.569, 8.65], [4.739, 2.2, 7.495], [10.146, 8.079, 6.368], [4.772, 8.794, 6.756], [8.032, 6.911, 11.736], [6.522, 4.073, 7.83], [7.016, 1.912, 6.218], [3.622, 9.763, 8.935], [6.17, 6.789, 7.877], [9.151, 2.658, 10.119], [5.922, 2.996, 6.739], [5.887, 7.631, 6.504], [8.042, 1.458, 10.106], [8.675, 8.676, 6.851], [2.616, 0.969, 12.856], [8.685, 10.321, 6.9], [0.937, 2.019, 11.163], [0.257, 4.085, 6.043], [2.465, 3.141, 6.667], [6.885, 0.958, 15.622], [2.119, 8.528, 7.185], [7.323, 1.287, 8.666], [10.026, 3.853, 7.496], [3.101, 0.407, 6.599], [5.366, 3.873, 5.479], [5.178, 6.355, 11.21], [0.922, 7.451, 7.248], [7.728, 4.503, 14.032], [7.961, 5.716, 12.883], [9.201, 5.213, 7.896], [3.78, 4.447, 12.983], [5.302, 5.383, 9.919], [3.167, 1.871, 7.347], [7.318, 8.254, 6.014], [9.681, 2.509, 23.392], [8.326, 9.513, 24.853], [3.075, 6.009, 24.862], [8.326, 6.008, 24.854], [9.694, 6.008, 23.385], [7.024, 4.256, 24.492], [9.693, 9.51, 23.384], [6.944, 6.095, 21.038], [4.292, 0.784, 19.331], [4.193, 7.867, 19.079], [1.779, 7.758, 24.492], [7.031, 7.759, 24.484], [4.626, 7.831, 16.022], [8.267, 0.773, 22.902], [5.876, 2.511, 24.92], [0.136, 2.588, 19.451], [8.205, 7.854, 20.741], [3.017, 4.251, 22.911], [6.726, 4.335, 19.278], [1.771, 0.761, 24.5], [9.351, 9.494, 21.355], [4.104, 9.462, 21.221], [6.742, 7.776, 19.092], [1.01, 3.672, 16.104], [5.494, 9.559, 19.527], [0.623, 2.509, 24.922], [5.546, 4.256, 23.108], [5.478, 2.588, 19.495], [2.746, 4.267, 20.729], [4.441, 6.009, 23.39], [0.298, 4.256, 23.109], [5.886, 6.014, 24.912], [6.018, 2.618, 17.489], [9.44, 2.584, 21.258], [3.03, 7.761, 22.908], [5.545, 0.763, 23.108], [4.429, 2.51, 23.399], [1.7, 9.661, 20.176], [2.903, 0.754, 20.794], [1.354, 4.294, 19.198], [5.887, 9.508, 24.914], [6.887, 0.784, 19.092], [5.556, 7.761, 23.096], [8.85, 10.13, 17.286], [7.024, 0.762, 24.491], [6.908, 2.487, 20.956], [4.441, 9.511, 23.392], [0.195, 9.716, 18.667], [3.067, 2.512, 24.88], [2.753, 7.763, 20.6], [8.268, 4.25, 22.903], [8.065, 4.271, 20.828], [0.634, 6.012, 24.916], [1.641, 7.361, 18.804], [3.075, 9.512, 24.864], [4.148, 2.524, 21.248], [0.297, 0.763, 23.109], [3.016, 0.773, 22.913], [5.529, 6.012, 19.614], [4.138, 6.116, 21.17], [1.773, 4.256, 24.498], [8.318, 2.511, 24.871], [8.956, 4.565, 15.136], [0.308, 7.76, 23.099], [9.456, 6.033, 21.157], [8.281, 7.761, 22.898], [8.142, 0.732, 20.861], [0.169, 6.008, 19.415], [6.878, 9.534, 20.959], [0.633, 9.506, 24.915], [9.314, 4.264, 19.223], [8.665, 2.328, 17.313], [7.463, 7.651, 15.858], [1.035, 1.304, 18.224], [1.404, 1.305, 16.044], [3.85, 7.378, 10.963], [7.608, 4.374, 17.134], [4.217, 4.282, 19.346], [1.653, 2.371, 20.803], [5.022, 2.446, 15.503], [3.412, 1.265, 15.978], [2.686, 8.597, 13.174], [9.969, 5.72, 17.206], [0.502, 1.852, 14.011], [9.575, 0.742, 19.514], [6.039, 9.601, 17.486], [6.153, 7.785, 16.944], [1.616, 6.386, 15.755], [2.011, 9.843, 10.706], [1.192, 9.521, 16.942], [2.604, 7.913, 16.945], [2.344, 8.234, 11.568], [5.956, 6.0, 17.528], [7.589, 0.884, 17.243], [0.208, 5.471, 13.69], [9.627, 7.919, 19.251], [0.281, 5.179, 15.661], [1.62, 6.075, 20.959]]}, "structure_after_r2SCAN": {"cell_angstrom": [10.5, 10.5, 30.0], "elements": "O Si O O O O Si O O O Si O O O Si O O Si O Si O Si O O O Si O Si Si O Si Si O O O O Si O O O O O Si O O O O O Si Si Si Si O O O O O O O O Si O O Si Si Si O O Si O Si O Hf O O O Hf Hf Hf O O O Hf Hf O O O Hf Hf O O Hf O O O O Hf O O Hf Hf Hf O O O O O O Hf O Hf O O O O O Hf O Hf Hf O Hf O Hf O O O O O O Hf O Hf O O O O O Hf Hf O O O O O O Dy O Dy O O Dy O O O O O O W O O O Dy W O W O O W O", "tags": "10101111011001011011101010001011110111000010000100101010010000010110110022222221112212211212111112211222112221112121212121212121221122121211121111111111111111111111111111", "positions_angstrom": [[7.644, 3.29, 13.142], [9.276, 6.598, 8.795], [0.739, 7.288, 11.44], [2.996, 5.014, 5.078], [8.751, 0.216, 10.587], [8.656, 8.551, 12.119], [0.806, 5.719, 12.096], [-0.009, 10.516, 12.533], [1.563, 6.036, 6.809], [8.728, 6.479, 10.322], [0.92, 1.414, 12.682], [9.256, 2.443, 7.363], [2.486, 1.594, 8.803], [7.86, 0.535, 13.013], [8.118, 1.306, 7.252], [6.822, 1.951, 11.138], [4.894, 5.724, 12.424], [5.619, 5.34, 8.349], [4.129, 1.006, 10.811], [3.014, 0.437, 9.824], [6.343, 4.78, 14.801], [3.418, 9.474, 7.332], [3.696, 3.416, 11.804], [8.483, 7.932, 8.277], [5.268, 1.784, 13.116], [4.455, 5.193, 5.781], [5.246, 6.572, 5.419], [1.819, 4.564, 6.146], [6.933, 1.873, 12.778], [4.248, 5.209, 7.439], [3.896, 1.857, 12.172], [0.122, 3.259, 10.229], [3.473, 4.339, 14.271], [0.215, 4.669, 11.037], [0.328, 7.123, 8.742], [6.432, 7.51, 11.164], [8.941, 10.174, 12.119], [2.426, 5.678, 12.128], [0.644, 3.569, 8.65], [4.739, 2.2, 7.495], [10.146, 8.079, 6.368], [4.772, 8.794, 6.756], [7.964, 7.15, 11.62], [6.522, 4.073, 7.83], [7.016, 1.912, 6.218], [3.622, 9.763, 8.935], [6.17, 6.789, 7.877], [9.069, 2.808, 10.065], [5.922, 2.996, 6.739], [5.887, 7.631, 6.504], [7.994, 1.577, 10.116], [8.675, 8.676, 6.851], [2.567, 1.17, 12.806], [8.685, 10.321, 6.9], [0.85, 2.145, 11.162], [0.257, 4.085, 6.043], [2.465, 3.141, 6.667], [6.737, 1.649, 15.218], [2.119, 8.528, 7.185], [7.323, 1.287, 8.666], [10.026, 3.853, 7.496], [3.101, 0.407, 6.599], [5.366, 3.873, 5.479], [5.153, 6.548, 11.084], [0.922, 7.451, 7.248], [7.626, 4.777, 13.843], [7.85, 5.963, 12.717], [9.201, 5.213, 7.896], [3.624, 4.744, 12.774], [5.305, 5.436, 9.908], [3.167, 1.871, 7.347], [7.318, 8.254, 6.014], [9.242, 3.36, 22.94], [7.887, 10.364, 24.4], [2.636, 6.86, 24.41], [7.887, 6.859, 24.402], [9.255, 6.859, 22.933], [6.585, 5.107, 24.039], [9.254, 10.361, 22.932], [6.494, 6.918, 20.588], [3.973, 1.63, 18.905], [3.725, 8.693, 18.597], [1.34, 8.609, 24.04], [6.592, 8.61, 24.032], [4.236, 8.616, 15.638], [7.828, 1.624, 22.45], [5.437, 3.362, 24.468], [-0.171, 3.417, 19.205], [7.698, 8.658, 20.329], [2.578, 5.102, 22.459], [6.303, 5.153, 18.865], [1.332, 1.612, 24.047], [8.96, 10.302, 20.843], [3.69, 10.312, 20.734], [6.286, 8.623, 18.665], [0.77, 4.292, 16.118], [5.084, 10.401, 19.122], [0.184, 3.36, 24.47], [5.107, 5.108, 22.655], [5.066, 3.418, 19.106], [2.37, 5.136, 20.33], [4.002, 6.86, 22.938], [-0.141, 5.107, 22.657], [5.447, 6.865, 24.46], [5.754, 3.323, 17.135], [9.006, 3.393, 20.821], [2.591, 8.612, 22.456], [5.106, 1.614, 22.656], [3.99, 3.361, 22.947], [1.224, 10.392, 20.031], [2.37, 1.663, 20.187], [0.968, 5.129, 18.827], [5.448, 10.358, 24.462], [6.595, 1.508, 18.689], [5.117, 8.612, 22.644], [8.535, 10.756, 16.979], [6.585, 1.613, 24.039], [6.505, 3.285, 20.516], [4.002, 10.362, 22.94], [-0.21, 10.289, 18.532], [2.628, 3.363, 24.428], [2.351, 8.618, 20.242], [7.829, 5.101, 22.451], [7.634, 5.094, 20.4], [0.195, 6.864, 24.464], [1.111, 8.314, 18.475], [2.636, 10.363, 24.412], [3.712, 3.384, 20.766], [-0.142, 1.614, 22.656], [2.577, 1.624, 22.461], [5.106, 6.828, 19.133], [3.738, 6.95, 20.718], [1.334, 5.107, 24.046], [7.879, 3.362, 24.419], [8.793, 5.038, 14.966], [-0.131, 8.611, 22.647], [9.01, 6.836, 20.745], [7.842, 8.612, 22.446], [7.8, 1.542, 20.404], [-0.244, 6.806, 19.065], [6.46, 10.36, 20.57], [0.194, 10.357, 24.463], [8.913, 5.045, 18.826], [8.428, 3.002, 16.968], [7.038, 8.574, 15.319], [1.198, 2.103, 18.423], [1.242, 1.966, 16.059], [3.836, 7.546, 10.765], [7.284, 5.043, 16.825], [3.817, 5.123, 18.876], [1.203, 3.352, 20.649], [4.745, 2.877, 15.271], [3.199, 1.61, 15.832], [2.624, 8.614, 13.063], [9.658, 6.485, 16.875], [0.451, 2.175, 13.971], [9.324, 1.558, 19.076], [5.678, 10.431, 17.043], [5.798, 8.623, 16.49], [1.402, 7.001, 15.588], [1.978, 9.916, 10.692], [0.822, 10.386, 16.808], [2.242, 8.755, 16.643], [2.286, 8.261, 11.456], [5.732, 6.82, 17.068], [7.361, 1.562, 16.891], [0.178, 5.783, 13.541], [9.106, 8.631, 18.835], [0.089, 5.768, 15.501], [1.204, 6.919, 20.569]]}, "notes_on_the_results": {"known_limit": "Where our DFT code holds a lanthanide's 4f shell in the core, it uses pslibrary's PAW files with an added f projector. That projector was set by agreement with VASP, so a repeat in VASP isn't wholly independent. "}, "run_times": ["melt and quench of 2 cells with the learned potential PET-MAD, 64 runs (170 atoms): 2,054 to 5,430 s each on 4 vCPUs (AMD EPYC, Intel Xeon).", "r²SCAN relaxation in our DFT code, 128 runs (170 atoms): 115 to 960 s each on 16 vCPUs (AMD EPYC, Intel Xeon).", "HSE06 single point in our DFT code, 4 runs (170 atoms): 704 to 1,156 s each on 16 vCPUs (AMD EPYC, Intel Xeon)."]}